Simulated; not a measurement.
{"formula": "Cs2NaLaCl6", "space_group": "Fm-3m", "property": "large polarons", "method": {"name": "r²SCAN+rVV10, by Fröhlich's model and Feynman's solution of it, from the band masses, the Born charges and the vibrations at Γ, with the response to a field in r²SCAN", "program": "dft", "known_error": "In our tests on six simple semiconductors and halides, the electrons' coupling lay within 20% of the value that follows from measurements in five (listed by Devreese, arXiv:cond-mat/0004497) and was half of it in CuCl (whose measured phonon we took from memory), and holes, edges of d or f bands and compounds of Pb, Bi or Po weren't tested."}, "notes": ["Masses are in electron masses, at the polar phonons' energy from each band edge, and α is the Fröhlich coupling. The model leaves out short-range forces, which can trap a carrier whatever its α.", "The remaining notes are on the crystal's structure and ground state.", "The gap of a halide in r²SCAN+rVV10 is typically 25 to 35% too narrow, by our tests."], "caution": "Some of these results are doubtful; see the notes after them.", "structure": {"cell": {"a": 10.897}, "sites": [["Cs", "8c", 0.25, 0.25, 0.25], ["Na", "4a", 0, 0, 0], ["La", "4b", 0.5, 0.5, 0.5], ["Cl", "24e", 0.2471, 0, 0]], "relaxed_in": "r²SCAN+rVV10", "starting_structure": "a calculated one from the Materials Project"}, "values": {"electron_frohlich_coupling": null, "electron_polaron_binding_meV": null, "electron_polaron_mass_m_e": null, "hole_frohlich_coupling": null, "hole_polaron_binding_meV": null, "hole_polaron_mass_m_e": null, "mean_longitudinal_polar_phonon_meV": null}, "ground_state": {"method": "r²SCAN+rVV10", "program": "dft", "energy_above_hull_meV_per_atom": 17, "magnetic_order": "none"}, "notes_on_the_results": {"notes": ["A vibration at Γ is imaginary, at 31i cm⁻¹, so the crystal would distort. That vibration's kinetic energy is 100% Cl.", "ε∞ is 2.66. What follows is for the undistorted crystal, and leaves out any vibration that stays imaginary with the long wave's own field. By the others, 1/ε∞ − 1/ε₀, as a mean over directions, is 0.275. The longitudinal polar modes that screen most lie between 7 and 37 meV. One mean stands for them only roughly. Of all this, only ε∞ counts as a value.", "Electrons, at Γ: the conductivity mass is 49, and α uses ⟨√m⟩² = 50. Summed over the polar modes, α is 56.80, and with a mean phonon of 18 meV the length √(ħ/2mω) is 2.1 Å. The polaron is bound by 6050 meV, and its mass is 10000000. The polaron's binding and mass are unsure, since so strongly coupled a carrier may well trap itself and hop, which a large polaron's model doesn't describe. None of these numbers for the electrons counts as a value, since the crystal would distort.", "Holes, at Γ: the conductivity mass is 2.2, and α uses ⟨√m⟩² = 2.8, over 3 bands. Summed over the polar modes, α is 13.33, and with a mean phonon of 18 meV the length √(ħ/2mω) is 8.8 Å. The polaron is bound by 381 meV, and its mass is 1600. With the band's anisotropy, the coupling is taken to add to the polaron's mass as α = 14.71 would in a round band. The bands' mixing, which is left out, would make the polaron heavier. By direction and band, the masses run from about 1.4 to 28 or more, so one mass stands for them only roughly. The polaron's binding and mass are unsure, since so strongly coupled a carrier may well trap itself and hop, which a large polaron's model doesn't describe. None of these numbers for the holes counts as a value, since the crystal would distort."]}, "run_times": {"this_property": ["r²SCAN+rVV10 finite-difference Γ-point phonons with their ground state (10 atoms, 3×3×3 k-mesh): 13 s on 16 vCPUs (AMD EPYC).", "r²SCAN DFPT permittivity and Born charges with their ground state (10 atoms, 3×3×3 k-mesh, further k-points of its own for the field's response): 22 s on 4 vCPUs (AMD EPYC).", "r²SCAN+rVV10 single point with band energies (10 atoms, 3×3×3 k-mesh, bands at 49 k-points): 6 s on 16 vCPUs (Intel Xeon).", "Together these used 6.5 vCPU-minutes."]}}